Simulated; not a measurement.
{"formula": "VFeIrZn", "space_group": "F-43m", "property": "optical response and colour of a metal", "method": {"name": "r²SCAN", "program": "dft", "known_error": "In our tests on 21 metals, its reflectance near 633 nm missed the measured one by 4 percentage points in the median, but by 19 to 28 in copper, TiN and AuAl₂, and in an earlier test by 38 in VN."}, "notes": ["The spectrum is that of independent particles, without local fields or spin–orbit coupling. The free electrons' damping isn't calculated, but taken as 0.1 eV. The transitions between bands are smeared by 0.1 eV, and their lifetimes, which would smooth peaks and dips, are left out.", "A reflectance is a flat surface's at normal incidence, and the colour is that of its mirror reflection in daylight. They and ε are means over polarisations. The film is free-standing and has that mean ε, and the sunlight is AM1.5G. The sphere is far smaller than the wavelength, and a value for a range is a mean over photon energy.", "These are the figures of the magnetic order that is given, and can change much with that order. The plasma energy and colour can be far off if the moments are false. Its magnetic order, with its orbitals, has less symmetry than the structure, and so adds to any difference between polarisations. Domains, or warmth, would average that part out.", "The lowest plasmon is taken as the first energy at which ε₁ rises through zero with an ε₂ under 2, or under 5 if that zero is sharp. The strongest peak of energy loss can lie far higher. Over 8 eV ε₁ often grazes zero, so the plasmon can be many eV wide, and another zero could have counted. Its energy hasn't been tested against measurement.", "The remaining notes are on the crystal's structure and ground state.", "r²SCAN puts the magnetic metals Cr, Fe and Co too low in energy beside many of their compounds, so one that has been made can seem unstable, most of all where that element is among its competing phases.", "r²SCAN can give a metal moments that are too large, or that the real one lacks, and can choose the wrong order."], "structure": {"cell": {"a": 5.93}, "sites": [["V", "4a", 0, 0, 0], ["Fe", "4c", 0.25, 0.25, 0.25], ["Ir", "4d", 0.75, 0.75, 0.75], ["Zn", "4b", 0.5, 0.5, 0.5]], "relaxed_in": "r²SCAN", "starting_structure": "a calculated one from the Open Quantum Materials Database"}, "values": {"unscreened_plasma_energy_of_free_electrons_eV": 2.21, "polarisation_of_plasmon_and_onset": "in the direction in which the crystal conducts best", "lowest_plasmon_eV": 15.68, "interband_onset_eV": null, "reflectance_percent": {"450 nm": 58, "550 nm": 58, "633 nm": 58, "650 nm": 58}, "permittivity_at_633_nm": {"ε1": 3.9, "ε2": 30}, "interband_ε2": {"0.5 eV": 70, "0.75 eV": 59, "1 eV": 42, "1.25 eV": 40, "1.5 eV": 32, "2 eV": 30, "3 eV": 17, "5 eV": 9.8}, "colour_CIELAB": {"L*": 81, "a*": -1, "b*": 0, "C*": 1}, "sunlight_absorbed_by_an_opaque_piece_percent": 40, "daylight_through_a_10_nm_film_percent": 15, "width_of_hyperbolic_range_eV": null, "absorption_of_a_small_sphere_in_water_um2_per_um3": {"400 to 700 nm": 11, "700 to 1350 nm": 3.9}, "mean_interband_ε2_from_800_to_2500_nm": 47}, "ground_state": {"method": "r²SCAN", "program": "dft", "energy_above_hull_meV_per_atom": 77, "magnetic_order": "antiferromagnetic"}, "notes_on_the_results": {"notes": ["The free electrons' plasma energy is 2.21 eV (2.4 along c, 2.1 along b and 2.1 along a). The plasmon is given for light polarised in the direction in which the crystal conducts best. That polarisation's ε₁ first rises through zero at 0.90 eV, but with an ε₂ of 43 that is too damped to count as a plasmon. The lowest zero that is sharp, or has little loss, is the plasmon at 15.68 eV.", "For light polarised in the direction in which the crystal conducts best, the ε₂ of the transitions between bands is already over 1 at 0.3 eV, the lowest energy that is looked at, so no onset is given. A clear window, in which it stays under 1 just above the plasmon, is looked for only where the plasmon lies under 5 eV.", "The absorption of a small sphere of it in water has no strong, clear peak between 0.5 and 5 eV, but rises to 53 μm² per μm³ by 5 eV. The sphere's plasmon needs ε₁ near −3.5 and a small ε₂.", "From 0.50 eV to 0.90 eV, ε₁ is negative for one polarisation and positive for another, and that is the widest of several such stretches. But to count as hyperbolic it has to be larger in size than ε₂ in both, and no such range is 0.05 eV wide. Within that stretch it comes nearest at 0.60 eV, where ε is −15 + 65i along c and 15 + 64i along b.", "The order of its spins splits polarisations that the structure makes alike, so its contrast between polarisations and any hyperbolic range may owe something to that order, and aren't given as values."]}, "run_times": {"this_property": ["r²SCAN single point with independent-particle optics (8 atoms, 810 k-points, 405-point k-mesh for the optics, 124 bands, k·p interpolation between the k-points, spin-polarised): 2.8 min on 4 vCPUs (AMD EPYC)."]}}